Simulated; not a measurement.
{"formula": "Sr2MnNbO6", "space_group": "C2/m", "property": "magnetocrystalline anisotropy and orbital moments", "method": {"name": "r²SCAN with spin–orbit coupling, by second variation with a local stand-in for r²SCAN's exchange–correlation kernel in the spins' response", "program": "dft", "known_error": "Our tests hardly cover such a crystal, and so don't give its error."}, "notes": ["These values belong to the calculated collinear order, which may well not be the real one, and another order would have others.", "Orbital moments are means over a site's atoms, within atomic spheres, in second variation, and positive where parallel to the atom's spin.", "None of the insulators with first-row d³ or high-spin d⁵ ions that we set against measurement had a measured anisotropy over 0.3 meV per magnetic atom. Where the calculated one was larger, PBE and r²SCAN have differed by as much as a factor of two or three.", "The finest k-mesh has 600 points, with 141 empty bands and a smearing of 0.05 eV.", "The anisotropy is for 0 K, and includes the dipolar energy. We haven't tested the orbital moments against measurements.", "An element's sites are numbered as they come in the structure.", "The remaining notes are on the crystal's structure and ground state.", "In our tests on oxides, the gap in r²SCAN with a U missed measured ones by 0.5 eV on average, and was about as often too wide as too narrow.", "r²SCAN+U can choose the wrong magnetic order, or give one to a crystal that really has none."], "caution": "Some of these results are doubtful; see the notes after them.", "values": {"anisotropy_constant_MJ_per_m3": 1.04, "anisotropy_energy_meV_per_magnetic_atom": 0.81, "easy_axis": "[0.57 0 1]", "hard_axis": "[1 0 −0.28]", "direction_is_clear_of_the_known_error": null, "orbital_moments_μB": {"spins along [0.57 0 1]": {"Mn": -0.026}, "spins along b": {"Mn": -0.005}}}, "structure": {"cell": {"a": 7.74, "b": 7.836, "c": 5.644, "beta": 132.85}, "sites": [["Sr", "4g", 0, 0.2473, 0], ["Mn", "2c", 0, 0, 0.5], ["Nb", "2d", 0, 0.5, 0.5], ["O", "4h", 0, 0.2463, 0.5], ["O", "4i", 0.2093, 0, 0.4276], ["O", "4i", 0.3013, 0, 0.0305]], "relaxed_in": "r²SCAN+U (U = 1.7 eV on Mn)", "starting_structure": "a calculated one from the Materials Project"}, "ground_state": {"method": "r²SCAN+U", "program": "dft", "energy_above_hull_meV_per_atom": 0, "magnetic_order": "antiferromagnetic"}, "notes_on_the_results": {"notes": ["In the calculated order, spins are opposed in all of the Mn–Mn pairs at 5.51 Å and in all at 5.64 Å. The real crystal's pattern can be another.", "These values may be far off, even in sign, since it is an insulator whose Mn has 4 of one spin's d orbitals, and none of the other's, over 80% full.", "Spin–orbit coupling is added to the collinear state by second variation. In r²SCAN the spin moments within atomic spheres are Mn ±3.23, O3 ±0.06 μB. This calculation leaves out the U, so its moments and gap differ from the ground state's. Without spin–orbit coupling, and on a rough k-mesh, the gap is about 0.6 eV.", "The easiest direction comes out as [0.57 0 1]. Spins along b cost 0.81 meV per magnetic atom more, and along [1 0 −0.28], the hardest, 0.85. The barrier between the first two is K = 1.04 MJ/m³.", "In meV per magnetic atom, the energy along b less that along [0.57 0 1] is made of +0.81 from spin–orbit coupling in second variation and +0.01 from the dipolar fields of every atom's moment, an anion's too (without a sample's shape). Half the change in each element's spin–orbit energy is Sr +0.00, Mn +0.78, Nb +0.06, O −0.03. That splits what two elements cause together equally between them, and would add up to the first part if second order were exact."]}, "run_times": {"this_property": ["r²SCAN single point with force-theorem magnetic anisotropy, 2 runs (20 atoms, 75 k-points, spin-polarised): 50 s and 1.9 min (600-point k-mesh for the non-self-consistent bands) on 16 vCPUs (AMD EPYC).", "pymatgen, Ewald sums of magnetic dipoles: 1 s on 4 vCPUs (AMD EPYC).", "Together these used 45 vCPU-minutes."]}}